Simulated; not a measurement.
{"formula": "Li4FeAsO6", "space_group": "C2", "property": "electric field gradients and quadrupole couplings", "method": {"name": "r²SCAN+U (U = 2.5 eV on Fe)", "program": "dft", "known_error": "In our tests on 74 crystals, none a known magnet or with a U, 83 quadrupole couplings lay typically 10% from the measured ones, but small ones can be far off, and in four salts with nearly degenerate d orbitals Fe's Mössbauer splittings were mostly 1.6 to 3 times too large."}, "notes": ["The gradients are for atoms at rest. Vzz is the tensor's principal value of largest size. A coupling is the size of eQVzz/h, for the isotope's tabulated quadrupole moment Q (Stone, IAEA, INDC(NDS)-0833, 2021). A site's number counts its element's sites in the structure's order.", "The gradients are those of the magnetic state, whose order, uneven filling of the orbitals or slight distortion can give a site a gradient or an asymmetry that the structure's symmetry forbids. Where it makes a site's atoms differ, the largest is given. An NQR line leaves out the hyperfine field of that order, which would split it.", "The remaining notes are on the crystal's structure and ground state.", "In our tests on oxides, the gap in r²SCAN with a U missed measured ones by 0.5 eV on average, and was about as often too wide as too narrow.", "r²SCAN+U can choose the wrong magnetic order, or give one to a crystal that really has none."], "caution": "Some of these results are doubtful; see the notes after them.", "values": {"sites": {"Li1": {"Vzz_1e21_V_per_m2": 0.188, "asymmetry": 0.31, "isotope": "7Li", "quadrupole_coupling_size_MHz": 0.181, "highest_NQR_line_MHz": 0.092}, "Li2": {"Vzz_1e21_V_per_m2": -0.055, "asymmetry": 0.91, "isotope": "7Li", "quadrupole_coupling_size_MHz": 0.053, "highest_NQR_line_MHz": 0.03}, "Li3": {"Vzz_1e21_V_per_m2": -0.121, "asymmetry": 0.1, "isotope": "7Li", "quadrupole_coupling_size_MHz": 0.117, "highest_NQR_line_MHz": 0.059}, "Li4": {"Vzz_1e21_V_per_m2": 0.022, "asymmetry": 0.34, "isotope": "7Li", "quadrupole_coupling_size_MHz": 0.022, "highest_NQR_line_MHz": 0.011}, "Fe": {"Vzz_1e21_V_per_m2": 2.77, "asymmetry": 0.22}, "As": {"Vzz_1e21_V_per_m2": -1.02, "asymmetry": 0.0, "Vzz_axis": "towards a neighbouring O", "isotope": "75As", "quadrupole_coupling_size_MHz": 7.68, "highest_NQR_line_MHz": 3.84}, "O1": {"Vzz_1e21_V_per_m2": 8.87, "asymmetry": 0.47, "isotope": "17O", "quadrupole_coupling_size_MHz": 5.49, "highest_NQR_line_MHz": 1.58}, "O2": {"Vzz_1e21_V_per_m2": 9.17, "asymmetry": 0.44, "isotope": "17O", "quadrupole_coupling_size_MHz": 5.68, "highest_NQR_line_MHz": 1.64}, "O3": {"Vzz_1e21_V_per_m2": 8.96, "asymmetry": 0.45, "isotope": "17O", "quadrupole_coupling_size_MHz": 5.54, "highest_NQR_line_MHz": 1.6}}}, "structure": {"cell": {"a": 5.026, "b": 8.692, "c": 5.044, "beta": 109.71}, "sites": [["Li", "2a", 0, 0, 0], ["Li", "2a", 0, 0.3254, 0], ["Li", "2a", 0, 0.6482, 0], ["Li", "2b", 0, 0.1599, 0.5], ["Fe", "2b", 0, 0.8261, 0.5], ["As", "2b", 0, 0.4922, 0.5], ["O", "4c", 0.2164, 0.647, 0.727], ["O", "4c", 0.2273, 0.4872, 0.2804], ["O", "4c", 0.2352, 0.3454, 0.7259]], "relaxed_in": "r²SCAN+U (U = 2.5 eV on Fe)", "starting_structure": "a calculated one from the Open Quantum Materials Database"}, "ground_state": {"method": "r²SCAN+U", "program": "dft", "energy_above_hull_meV_per_atom": 72, "magnetic_order": "antiferromagnetic"}, "notes_on_the_results": {"notes": ["By Löwdin's projections, As's p orbital along the axis of Vzz holds 0.69 electrons, and the two across it 0.69 each on average. These counts move charge from anions to cations, so they compare only between sites with like neighbours, and to about 0.03 electron. In our tests an imbalance of under 0.2 electron followed the gradient poorly.", "Where the asymmetry is near 1, Vzz's sign and axis say little."]}, "run_times": {"this_property": ["r²SCAN+U single point with electric field gradients (24 atoms, 256 k-points, spin-polarised): 47 s on 16 vCPUs (Intel Xeon).", "r²SCAN+U single point (24 atoms, 256 k-points, spin-polarised): 74 s on 16 vCPUs (Intel Xeon).", "Together these used 32 vCPU-minutes."]}}